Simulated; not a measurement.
{"formula": "HoAl3", "space_group": "R-3m", "property": "orbital make-up of the electronic states", "method": {"name": "r²SCAN, with Löwdin's projections of the states", "program": "our DFT code", "known_error": "In our tests on 61 crystals, our DFT code and VASP agreed within 0.05 eV on a centre and 1 point on a share nine times in ten, but another choice of orbitals often changes a share by 10 to 60% of itself, and typically moves a centre by 0.1 eV, or by 0.3 for an early metal's d and 0.7 for a metal's p."}, "notes": ["Our DFT code projects the states on free atoms' orbitals, made orthogonal by Löwdin's method, and our own script averages over energy, so counts and shares are approximate.", "A shell's centre is the mean energy of the middle 80% of its filled states, over all its element's atoms, and its marks are the means around their 10% and 90% points. Its count includes its share of the bonds, so a formally empty shell has one too.", "Energies are from the Fermi level, and states are counted down to −17 eV. A shell may have gaps between its marks, so its centre is a mean and needn't be a level. Weight in a distant band can pull a mark far out, and the centre too.", "Densities of states are of both spins, and are converged to about 5%, except beside narrow peaks and in dips. Those at the Fermi level are averaged over about 0.1 eV, so beside a steep edge they take in its tail.", "The rest of the states lies in shells that aren't named, such as most elements' outer s, or in no orbital, as between the atoms. Most metals' empty p shells aren't projected on, so their neighbours' counts and shares take in part of that weight.", "The d shell of Ho is wide enough to take in part of the neighbours' states, so its weight in the filled states and at the Fermi level can be too high.", "The remaining notes are on the crystal's structure and ground state.", "Ho is calculated as trivalent, with its 4f electrons held in the core, so their moment and levels are left out. Its PAW file is pslibrary's, regenerated with an added f projector that was set by agreement with VASP."], "values": {"filled_shells": {"Ho 5d": {"electrons_per_atom": 2.6, "centre_eV": -2.36, "lower_mark_eV": -5.5, "upper_mark_eV": -0.5}, "Al 3p": {"electrons_per_atom": 2.1, "centre_eV": -3.28, "lower_mark_eV": -7.3, "upper_mark_eV": -0.8}}, "states_at_the_fermi_level_per_eV_per_atom": 0.29, "mean_states_per_eV_per_atom_in_ranges_from_the_fermi_level": {"−1.5 to 0 eV": 0.4, "−0.3 to 0 eV": 0.34, "0 to 0.3 eV": 0.27, "0 to 1.5 eV": 0.32}, "shares_at_the_fermi_level_percent": {"Al 3p": 50, "Ho 5d": 34, "the rest": 16}, "states_at_the_fermi_level_per_eV_per_atom_of_its_element": {"Ho 5d": 0.39, "Al 3p": 0.19}}, "structure": {"cell": {"a": 6.127, "c": 21.019}, "sites": [["Ho", "3a", 0, 0, 0], ["Ho", "6c", 0, 0, 0.2183], ["Al", "9e", 0.5, 0, 0], ["Al", "18h", 0.1476, 0.8524, 0.5564]], "relaxed_in": "r²SCAN", "starting_structure": "a calculated one from the Materials Project"}, "ground_state": {"method": "r²SCAN", "program": "our DFT code", "energy_above_hull_meV_per_atom": 0, "magnetic_order_without_4f_moments": "none"}, "notes_on_the_results": {"notes": ["Within 1.5 eV of the Fermi level the density of states, per eV and atom and averaged over about 0.1 eV, is highest (0.61) at the lower end of that range. Within 1.5 eV of the Fermi level it is lowest (0.18) at +0.65 eV."]}, "run_times": {"this_property": ["Our DFT code, r²SCAN single point with density of states (12 atoms, 7×7×7 k-mesh, 13×13×13 k-mesh for the density of states): 23 s on 16 vCPUs (AMD EPYC)."]}}